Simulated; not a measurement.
{"formula": "Na2In2SeS3", "space_group": "C2", "property": "spin–orbit splittings at the band edges", "method": {"name": "r²SCAN with spin–orbit coupling", "program": "dft", "known_error": "In our tests on 11 semiconductors with no atom heavier than tellurium, r²SCAN's split-off energies were typically 5% under the measured ones (in Carrier and Wei, arXiv:cond-mat/0403409), while its gaps are usually too narrow, and its spin splittings have had only one test against measurement (Sakano et al., arXiv:1205.3005)."}, "notes": ["The bands, and so the gap, were made self-consistent with spin–orbit coupling, with no atom moved.", "The remaining notes are on the crystal's structure and ground state.", "The gap in r²SCAN+rVV10 is typically 20 to 30% too narrow, by our tests."], "values": {"r²SCAN_gap_without_the_coupling_eV": 2.35, "r²SCAN_gap_with_the_coupling_eV": 2.34, "valence_top_at": "Γ", "conduction_bottom_at": "Γ", "valence_spin_splitting_meV": 0, "valence_spin_splitting_coefficient_α_eV_Å": 0.12, "conduction_spin_splitting_meV": 0, "conduction_spin_splitting_coefficient_α_eV_Å": 0.08}, "measured": ["Measured on NaInS1.5Se0.5 (alloy, R-3m): band gap 2.89 eV (optical reflectance)."], "structure": {"cell": {"a": 11.666, "b": 6.586, "c": 6.65, "beta": 123.8}, "sites": [["Na", "4c", 0.1364, 0, 0.8763], ["In", "4c", 0.1269, 0.4844, 0.3811], ["Se", "2a", 0, 0.7098, 0], ["S", "2b", 0, 0.2723, 0.5], ["S", "4c", 0.2496, 0.2351, 0.2894]], "relaxed_in": "r²SCAN+rVV10", "starting_structure": "a calculated one from the Open Quantum Materials Database"}, "ground_state": {"method": "r²SCAN+rVV10", "program": "dft", "energy_above_hull_meV_per_atom": 62, "magnetic_order": "none"}, "notes_on_the_results": {"notes": ["Without the coupling, neither edge is a threefold level that lies clear of the other bands, so no split-off energy is given.", "Spins at the valence edge: the band's two branches lie within 1 meV of each other. Near Γ they part by 2αk, with a linear coefficient α of 0.12 eV Å roughly along [1 0 2], 0.05 along [0 1 0], and next to nothing at right angles to both. The spins mix Rashba's pattern with a radial one. Their component along any one axis makes up at most 84% of their squared length, with each direction of k weighted by its splitting squared. Rashba's pattern makes up 29% of the spins' squared length, with the same weights.", "Spins at the conduction edge: the band's two branches lie within 1 meV of each other. Near Γ they part by 2αk, with a linear coefficient α of 0.08 eV Å along [2 0 3], 0.06 along [1 0 −3], and next to nothing at right angles to both. The spins circle round the point at right angles to k, in Rashba's pattern. Their component along any one axis makes up at most 61% of their squared length, with each direction of k weighted by its splitting squared. Rashba's pattern makes up 99% of the spins' squared length, with the same weights."]}, "run_times": {"this_property": ["r²SCAN single point, 2 runs (8 atoms): 6 s (48 k-points) and 31 s (200 k-points) on 4 vCPUs.", "r²SCAN single point with band energies, 2 runs (8 atoms, 48 k-points): 16 s (bands at 5 k-points) and 43 s (bands at 106 k-points) on 4 vCPUs (Intel Xeon).", "r²SCAN+SOC single point with band energies (8 atoms, 48 k-points, with a search for the band edges over many further k-points): 36 s on 16 vCPUs (Intel Xeon).", "Together these used 16 vCPU-minutes."]}}